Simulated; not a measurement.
{"formula": "NaPd3Si2", "space_group": "Imm2", "property": "Seebeck coefficient against doping and temperature", "of": {"carriers": "holes"}, "method": {"name": "Boltzmann equation at a constant relaxation time, on HSE06's bands with spin–orbit coupling, as our own script fitted them to its levels and r²SCAN's", "program": "The DFT code and BoltzTraP2 26.3.1", "known_error": "In our tests on five undoped semimetals at 300 K, it had the wrong sign in two, and missed the measured coefficients by 8 to 79 μV/K, while it gave another, Fe₂VAl, a false gap of about 1 eV. In later tests with the DFT code on ScAs and WSi₂, whose bands overlap by over 1 eV, it had the right signs, and missed their small coefficients by up to 7 μV/K. Our only test on a doped crystal whose bands overlap by over 0.1 eV in r²SCAN was Cu₃SbSe₄, which is really a semiconductor, and there it missed measured coefficients by up to 370 μV/K."}, "notes": ["Each mass is that of one parabolic band with as many holes and the same conductivity or Seebeck coefficient. Those are of the holes alone, and count the undoped crystal's own among them.", "The values without an axis are for grains of all orientations side by side.", "While one sign of carrier conducts, the coefficient depends on how the relaxation time changes with energy, and not on its length. The second set of values has scattering in proportion to the density of states, which in doped crystals missed measurements by more, nearly always falling short, and sometimes had the wrong sign. Among undoped semimetals it had the measured sign in CoSi, NbP, NbAs, TaAs and ScAs, but on r²SCAN's bands not in Fe₂VAl.", "Doping only moves the Fermi level in the static crystal's bands, which is crude at 10²¹ per cm³. Phonon drag and polarons are left out, and whether the crystal can be so doped or so heated isn't calculated."], "caution": "Some of these results are doubtful; see the notes after them.", "structure": {"cell": {"a": 7.06, "b": 9.747, "c": 5.695}, "sites": [["Na", "2a", 0, 0, 0], ["Na", "2b", 0, 0.5, 0.4355], ["Pd", "4c", 0.2159, 0, 0.4843], ["Pd", "8e", 0.2008, 0.2494, 0.2281], ["Si", "4d", 0, 0.1906, 0.5551], ["Si", "4d", 0, 0.3453, 0.9216]], "relaxed_in": "r²SCAN", "starting_structure": "a calculated one from the Materials Project"}, "values": {"net_doping_per_cm3": [1e+18, 1e+19, 1e+20, 1e+21], "seebeck_coefficient_microvolt_per_K": {"300 K": [-8, -8, -8, -8], "600 K": [-13, -13, -14, -12], "900 K": [-16, -16, -16, -15]}, "seebeck_coefficient_with_scattering_by_density_of_states_microvolt_per_K": {"300 K": [-9, -9, -10, -12], "600 K": [-13, -13, -14, -17], "900 K": [-14, -14, -15, -20]}, "seebeck_coefficient_by_axis_microvolt_per_K": {"a": {"300 K": [-16, -16, -17, -23], "600 K": [-30, -30, -31, -38], "900 K": [-40, -40, -41, -45]}, "b": {"300 K": [-8, -8, -8, -6], "600 K": [-13, -13, -13, -12], "900 K": [-17, -17, -17, -17]}, "c": {"300 K": [-1, -1, -1, 2], "600 K": [2, 2, 2, 5], "900 K": [7, 7, 7, 9]}}, "conductivity_over_relaxation_time_1e18_per_ohm_m_s": {"300 K": [210, 210, 210, 190], "600 K": [210, 210, 210, 190], "900 K": [210, 210, 210, 200]}, "conductivity_over_relaxation_time_by_axis_1e18_per_ohm_m_s": {"a": {"300 K": [200, 200, 190, 150], "600 K": [200, 190, 190, 150], "900 K": [190, 190, 190, 160]}, "b": {"300 K": [240, 240, 240, 210], "600 K": [240, 240, 240, 220], "900 K": [240, 240, 240, 220]}, "c": {"300 K": [210, 210, 210, 210], "600 K": [210, 210, 210, 210], "900 K": [210, 210, 210, 210]}}, "undoped_seebeck_coefficient_microvolt_per_K": {"300 K": -8, "600 K": -13, "900 K": -16}, "undoped_seebeck_coefficient_with_scattering_by_density_of_states_microvolt_per_K": {"300 K": -9, "600 K": -13, "900 K": -14}, "undoped_seebeck_coefficient_by_axis_microvolt_per_K": {"a": {"300 K": -16, "600 K": -30, "900 K": -40}, "b": {"300 K": -8, "600 K": -13, "900 K": -17}, "c": {"300 K": -1, "600 K": 2, "900 K": 7}}, "undoped_conductivity_over_relaxation_time_1e18_per_ohm_m_s": {"300 K": 210, "600 K": 210, "900 K": 210}, "undoped_conductivity_over_relaxation_time_by_axis_1e18_per_ohm_m_s": {"a": {"300 K": 200, "600 K": 200, "900 K": 190}, "b": {"300 K": 240, "600 K": 240, "900 K": 240}, "c": {"300 K": 210, "600 K": 210, "900 K": 210}}, "undoped_carriers_of_each_sign_per_cm3": {"300 K": 1.1e+21, "600 K": 1.1e+21, "900 K": 1.2e+21}, "fermi_level_below_the_valence_band_top_eV": {"300 K": [0.61, 0.61, 0.62, 0.71], "600 K": [0.61, 0.61, 0.62, 0.71], "900 K": [0.61, 0.61, 0.62, 0.71]}, "conductivity_mass_in_electron_masses": {"300 K": [0.34, 0.34, 0.35, 0.39], "600 K": [0.35, 0.35, 0.35, 0.4], "900 K": [0.36, 0.36, 0.37, 0.42]}, "seebeck_mass_in_electron_masses": {"300 K": [0.48, 0.48, 0.49, 0.76], "600 K": [0.54, 0.54, 0.55, 0.69], "900 K": [0.56, 0.57, 0.57, 0.64]}, "overlap_of_these_bands_eV": 1.1}, "ground_state": {"method": "r²SCAN", "program": "dft", "energy_above_hull_meV_per_atom": 0, "magnetic_order": "none"}, "notes_on_the_results": {"notes": ["The bands are r²SCAN's, corrected by a fit to HSE06's own levels at 62 k-points. Near the edges the fit misses a point that is left out of it by about 27 meV, on average.", "The bands have an overlap of 1.10 eV, against an overlap of 0.88 eV in r²SCAN with spin–orbit coupling. A narrow gap or an overlap can change much with the method, and these results with it. HSE06 was made self-consistent on a thin k-mesh, which can widen a narrow gap by about 0.05 eV.", "Within 0.3 eV of their top, the valence bands have maxima at a point near k = (0.24, 0, 0.67) (4 valleys). Here k is in the reciprocal axes of the conventional cell. Valleys with a barrier of under 15 meV between them count as one.", "BoltzTraP2 interpolated the bands from 761 k-points that symmetry leaves distinct, and misses further points in and around the overlap by about 9 meV.", "If the real crystal has a gap, even HSE06 may leave it too narrow or closed, since the structure was relaxed without one, which can move the bonds that set it.", "The undoped crystal's own electrons and holes change the coefficient by 10 μV/K or more up to 10²¹ per cm³ at 300 K, up to 10²¹ at 600 K and up to 10²¹ at 900 K, and the second set's often at heavier doping and lower temperature too. Those values, of which some even have their sign reversed, hang on the overlap, and on giving electrons and holes the same relaxation time.", "The undoped values hang on the overlap, and the coefficient above all on the assumption that electrons and holes have the same relaxation time.", "No doping that was calculated gives the coefficient the carriers' own sign, so they have no power factor."]}, "run_times": {"this_property": ["r²SCAN+SOC single point with band energies, 14 runs (12 atoms, 288 k-points): from 25 s (bands at 80 k-points) to 1.8 min (bands at 79 k-points) on 16 vCPUs, summing to 12 min.", "Gaussian-process model of a hybrid's correction to the bands, 5 runs: 1 to 2 s each on 4 vCPUs (AMD EPYC), summing to 8 s.", "HSE06+SOC single point with band energies, 5 runs (12 atoms, 3×3×3 k-mesh, light settings): from 61 s (bands at 9 k-points) to 4.0 min (bands at 12 k-points) on 16 vCPUs, summing to 13 min.", "BoltzTraP2, band interpolation and Boltzmann transport (12 atoms, 18 bands, 761 irreducible k-points): 23 s on 4 vCPUs (AMD EPYC).", "BoltzTraP2, band interpolation and search for valleys (12 atoms, 18 bands, 761 irreducible k-points): 16 s on 4 vCPUs (AMD EPYC).", "Together these used 6.8 vCPU-hours."]}}